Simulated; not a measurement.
{"formula": "Y2RuPtAl4", "space_group": "Amm2", "property": "optical response and colour of a metal", "method": {"name": "r²SCAN", "program": "dft", "known_error": "In our tests on 21 metals, its reflectance near 633 nm missed the measured one by 4 percentage points in the median, but by 19 to 28 in copper, TiN and AuAl₂, and in an earlier test by 38 in VN."}, "notes": ["The spectrum is that of independent particles, without local fields or spin–orbit coupling. The free electrons' damping isn't calculated, but taken as 0.1 eV. The transitions between bands are smeared by 0.1 eV, and their lifetimes, which would smooth peaks and dips, are left out.", "A reflectance is a flat surface's at normal incidence, and the colour is that of its mirror reflection in daylight. They and ε are means over polarisations. The film is free-standing and has that mean ε, and the sunlight is AM1.5G. The sphere is far smaller than the wavelength, and a value for a range is a mean over photon energy.", "The lowest plasmon is taken as the first energy at which ε₁ rises through zero with an ε₂ under 2, or under 5 if that zero is sharp. The strongest peak of energy loss can lie far higher. Over 8 eV ε₁ often grazes zero, so the plasmon can be many eV wide, and another zero could have counted. Its energy hasn't been tested against measurement."], "values": {"unscreened_plasma_energy_of_free_electrons_eV": 3.63, "least_unscreened_plasma_energy_over_polarisations_eV": 3.14, "polarisation_of_plasmon_and_onset": "along b", "lowest_plasmon_eV": 15.68, "interband_onset_eV": null, "reflectance_percent": {"450 nm": 49, "550 nm": 51, "633 nm": 55, "650 nm": 56}, "permittivity_at_633_nm": {"ε1": -1.8, "ε2": 17}, "interband_ε2": {"0.5 eV": 72, "0.75 eV": 40, "1 eV": 33, "1.25 eV": 20, "1.5 eV": 18, "2 eV": 17, "3 eV": 13, "5 eV": 7.7}, "plasmonic_quality_−ε1/ε2_at_633_nm": 0.1, "colour_CIELAB": {"L*": 77, "a*": 1, "b*": 3, "C*": 3}, "sunlight_absorbed_by_an_opaque_piece_percent": 43, "daylight_through_a_10_nm_film_percent": 28, "width_of_hyperbolic_range_eV": 0.0, "absorption_of_a_small_sphere_in_water_um2_per_um3": {"400 to 700 nm": 18, "700 to 1350 nm": 6.1}, "mean_interband_ε2_from_800_to_2500_nm": 33}, "structure": {"cell": {"a": 7.139, "b": 4.179, "c": 10.231}, "sites": [["Y", "2a", 0, 0, 0], ["Y", "2b", 0.5, 0, 0.1289], ["Ru", "2a", 0, 0, 0.2754], ["Pt", "2b", 0.5, 0, 0.8474], ["Al", "4c", 0.1926, 0, 0.7194], ["Al", "4c", 0.3041, 0, 0.407]], "relaxed_in": "r²SCAN", "starting_structure": "a calculated one from the Open Quantum Materials Database"}, "ground_state": {"method": "r²SCAN", "program": "dft", "energy_above_hull_meV_per_atom": 62, "magnetic_order": "none"}, "notes_on_the_results": {"notes": ["The free electrons' plasma energy is 3.63 eV (3.1 along a, 4.4 along b and 3.2 along c). The plasmon is given for light polarised along b, where the crystal conducts best. That polarisation's ε₁ first rises through zero at 3.33 eV, but with an ε₂ of 7.4 that is too damped to count as a plasmon. The lowest zero that is sharp, or has little loss, is the plasmon at 15.68 eV.", "For light polarised along b, the ε₂ of the transitions between bands is already over 1 at 0.3 eV, the lowest energy that is looked at, so no onset is given. A clear window, in which it stays under 1 just above the plasmon, is looked for only where the plasmon lies under 5 eV.", "At 633 nm, by axis, ε is −3.0 + 18i along a, −7.1 + 15i along b and 4.8 + 19i along c. Depending on the polarisation, it reflects 56% along a, 60% along b and 49% along c, a contrast of 11 points.", "The absorption of a small sphere of it in water has no strong, clear peak between 0.5 and 5 eV, but rises to 58 μm² per μm³ by 5 eV. The sphere's plasmon needs ε₁ near −3.5 and a small ε₂.", "From 4.50 eV to 6.56 eV, ε₁ is negative for one polarisation and positive for another, and that is the widest of several such stretches. But to count as hyperbolic it has to be larger in size than ε₂ in both, and no such range is 0.05 eV wide. Within that stretch it comes nearest at 6.16 eV, where ε is −1.6 + 5.9i along a, −2.5 + 7.6i along b and 1.3 + 6.3i along c."]}, "run_times": {"this_property": ["r²SCAN single point with independent-particle optics (8 atoms, 480 k-points, 240-point k-mesh for the optics, 101 bands, k·p interpolation between the k-points): 86 s on 4 vCPUs (AMD EPYC)."]}}